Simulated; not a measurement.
{"formula": "La3MoO7", "space_group": "P2_12_12_1", "property": "lattice thermal conductivity", "of": {"temperature_K": 600}, "method": {"name": "the phonons' Boltzmann equation with three-phonon, four-phonon and isotope scattering but none by spins, and wave-like tunnelling between branches, on forces from r²SCAN+U", "program": "The DFT code, phono3py 4.13 and FourPhonon 1.3, with our own scripts for the force constants", "known_error": "In our tests near 300 K, some in PBEsol, crystals that were too anharmonic for this method or had imaginary modes came out at 0.3 to 4 times the measured value."}, "notes": ["The crystal is taken as perfectly ordered, and any mixing of its elements on one kind of site, as in a solid solution, would usually lower the conductivity, and greatly if their masses differ widely.", "The forces are those of the antiferromagnetic state that was calculated, at 0 K. Heat that the spins carry is left out, and so is their scattering of phonons. That scattering would lower the lattice's part, above all where the spins are disordered. In our test at 300 K, MnF₂, MnO and MnTe, and NiO and Fe₂O₃ with a U, came out at 0.7 to 1.4 times their measured conductivities, but Cr₂O₃ at 3.4 times.", "An element's sites are numbered in the order in which the structure lists them.", "Wavevectors q are in the reciprocal axes of the conventional cell.", "The remaining notes are on the crystal's structure and ground state.", "The gap in r²SCAN+U may be too narrow, but a U on Mo or W can also open a gap in a crystal that is really a metal.", "r²SCAN+U can choose the wrong magnetic order, or give one to a crystal that really has none.", "A U can give moments to a compound with one d electron that really has none, as it does the metal SrVO₃, and VO₂, whose ions really pair."], "caution": "Some of these results are doubtful; see the notes after them.", "values": {"conductivity_W_per_m_K": null}, "structure": {"cell": {"a": 7.653, "b": 7.739, "c": 11.097}, "sites": [["La", "4a", 0.0293, 0.0093, 0.2462], ["La", "4a", 0.1918, 0.2537, 0.5198], ["La", "4a", 0.2014, 0.2446, 0.9655], ["Mo", "4a", 0.0028, 0.499, 0.7499], ["O", "4a", 0.0103, 0.7618, 0.3813], ["O", "4a", 0.0392, 0.7479, 0.118], ["O", "4a", 0.0757, 0.2555, 0.742], ["O", "4a", 0.1277, 0.5532, 0.6112], ["O", "4a", 0.1747, 0.9652, 0.6291], ["O", "4a", 0.1927, 0.5313, 0.8692], ["O", "4a", 0.2113, 0.9625, 0.8709]], "relaxed_in": "r²SCAN+U (U = 2.7 eV on Mo)", "starting_structure": "a calculated one from the Materials Project"}, "ground_state": {"method": "r²SCAN+U", "program": "dft", "energy_above_hull_meV_per_atom": 0, "magnetic_order": "antiferromagnetic"}, "notes_on_the_results": {"notes": ["The conductivity isn't settled, since at 600 K the calculated widths of its phonons are on average 8.6% of their frequencies, and we trust this perturbation theory only up to 8%. The fitted force constants give no imaginary phonon.", "The solution itself came to 1.38 W/(m K), as a mean over directions. That and the figures below may be far off, and count as no values. In our tests, crystals that were too anharmonic mostly came out at 0.4 to 0.9 times their measured conductivities, but CuI at 4 times. The force constants were fitted to the forces in 70 randomly displaced supercells, with Born charges found by perturbation theory with PBEsol+U, on the crystal as relaxed in that, with a U of 4.38 eV on Mo.", "By direction, the solution came to 1.17 W/(m K) along a, 1.64 along b and 1.33 along c.", "The heat capacity is 2.63 MJ/(m³ K). In displacements as large as classical thermal motion's, the cubic forces are 22% of the harmonic ones. The strongest bonds set that figure, which says little of a loosely held atom. Over all the modes, most of which carry little heat, the phonons' widths are on average 8.6% of their frequencies. Four-phonon collisions make 14% of the scattering of those that carry the heat.", "Half of the heat is carried by phonons below 42 cm⁻¹, and nine tenths below 216, in a spectrum that reaches 778. Half is carried by free paths of over 10 nm, in modes that hold 0.29% of the heat capacity. Half is carried by phonons that are faster than 2.7 km/s, and half by those that live longer than 3.3 ps. These medians follow whichever modes still carry the heat, so more scattering can raise them.", "By frequency, in steps of 50 cm⁻¹ from zero, the shares of the heat are 55, 21, 6, 6, 4, 2, 1 and 1%, with 5% above 400. By branch, counted from the lowest at each wavevector, the first 6 carry 26, 29, 14, 2, 0 and 0%, and the other 126 together 29%.", "These are the 8 modes with the largest shares of the heat on this mesh of 125 wavevectors, each with its number of equivalent wavevectors, its frequency, speed and lifetime, and their joint share: branch 1 at q = (1/5, 0, 0), ×2, 24 cm⁻¹, 2.7 km/s, 26 ps, 6.5%; branch 1 at q = (0, 1/5, 0), ×2, 24 cm⁻¹, 2.7 km/s, 22 ps, 5.4%; branch 2 at q = (0, 0, 1/5), ×2, 21 cm⁻¹, 3.5 km/s, 20 ps, 4.9%; branch 2 at q = (1/5, 0, 1/5), ×4, 31 cm⁻¹, 2.8 km/s, 10 ps, 4.7%; branch 3 at q = (0, 1/5, 0), ×2, 50 cm⁻¹, 5.3 km/s, 4.6 ps, 4.5%; branch 2 at q = (0, 1/5, 0), ×2, 30 cm⁻¹, 3.4 km/s, 9.2 ps, 3.8%; branch 1 at q = (0, 0, 1/5), ×2, 19 cm⁻¹, 3.1 km/s, 18 ps, 3.5%; branch 2 at q = (1/5, 0, 0), ×2, 27 cm⁻¹, 3.0 km/s, 9.8 ps, 3.1%. The modes nearest Γ also stand for the longer waves that the mesh misses, so their shares, and those of the lowest frequencies, depend on the mesh.", "It would be 8% higher without four-phonon scattering, the same with one isotope of each element, and the same by relaxation times, which treat every collision as resisting the flow. Tunnelling between modes gives 56% of it, or 0.77 W/(m K), which is left out of the shares of the heat above. Our own correction for the longest sound waves, which phono3py's mesh samples poorly, gives 9% of the conductivity. In grains of 100 nm, whose walls scatter every phonon, it is 1.27 W/(m K), or 92% as much. That includes 0.77 W/(m K) of tunnelling, which was calculated again with the walls' scattering added to the modes' widths. Of the heat in those grains, tunnelling aside, half is carried below 50 cm⁻¹ and nine tenths below 251, and the lowest three branches carry 63%. With tunnelling, the conductivity within such a grain is 1.07 W/(m K) along a, 1.51 along b and 1.23 along c. Tunnelling isn't calculated again for the mean values without four-phonon scattering and with one isotope of each element, but is held at 0.77 W/(m K).", "By the fitted force constants, the lowest optical mode at Γ is 68 cm⁻¹, with 66% of its kinetic energy on La (38% on La1 and 17% on La3) and 33% on O (16% on O6); and the lowest mode of the waves that double the cell, at q = (0, 0, 1/2), is 45 cm⁻¹, moving the atoms mostly along a, with 71% of its kinetic energy on La (27% on La1 and 24% on La3), 16% on O and 13% on Mo. A mode can be low because its atoms are heavy, so these shares needn't show which atom is held most loosely.", "At 600 K its phonons are strongly damped. Heat then also shifts their frequencies, which is left out, and can change the value by a third or more.", "A separate calculation of its harmonic spectrum, by frozen waves, found no imaginary mode at its own wavevectors."]}, "run_times": {"this_property": ["Drawing of randomly displaced supercells: 8 s on 4 vCPUs (AMD EPYC).", "r²SCAN+U single point, 70 runs (spin-polarised): from 2.0 min (132 atoms, 4 k-points) to 12 min (220 atoms, 4 k-points) on 16 vCPUs (AMD EPYC), summing to 5.8 h.", "r²SCAN+U single point, 4 runs (220 atoms, spin-polarised): from 7.3 min (2×2×2 k-mesh) to 8.7 min (6 k-points) on 32 vCPUs (AMD EPYC), summing to 32 min.", "PBEsol+U single point, 3 runs (44 atoms, spin-polarised): from 25 s (18 k-points) to 80 s (72 k-points) on 16 vCPUs (AMD EPYC), summing to 2.3 min.", "PBEsol+U search for the lowest filling of the orbitals (44 atoms, 4 k-points, spin-polarised, light settings): 6.6 min on 4 vCPUs (AMD EPYC).", "PBEsol+U relaxation (44 atoms, 18 k-points, spin-polarised, 9 steps): 93 s on 16 vCPUs (AMD EPYC).", "PBEsol+U single point with band energies, 2 runs (44 atoms, 72 k-points, spin-polarised): 3.0 min (bands at 67 k-points) and 4.1 min (bands at 38 k-points) on 16 vCPUs.", "PBEsol+U DFPT permittivity and Born charges with their ground state (44 atoms, 24 k-points, 96-point k-mesh for the field's response in a reduced basis, spin-polarised): 12 min on 32 vCPUs (AMD EPYC).", "phono3py and FourPhonon, phonon Boltzmann transport with three-phonon scattering and randomly sampled four-phonon processes, after a fit of force constants to given forces (44 atoms, 125 three-phonon q-points): 18 min on 16 vCPUs (AMD EPYC).", "Together these used 124 vCPU-hours."]}}